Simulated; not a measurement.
{"formula": "IrZn2", "space_group": "I4/mmm", "property": "relaxed structure and formation energy", "method": {"name": "r²SCAN", "program": "our DFT code", "known_error": "On alloys and other crystals with few anions or none in our tests, it missed measured formation enthalpies by 0.05 eV per atom and volumes by 1.5% on average. Its competing phases and elements may have used any of our builds. Put on one zero, their energies agreed within 0.13 meV per atom in nine of ten, but about one magnetic run in fifty ended in another state."}, "notes": ["A learned potential took the relaxation's first steps, and DFT finished it. No distortion of lower symmetry was looked for, except any that an order of spins or orbitals brings, so the crystal may be unstable against one.", "The values with spin–orbit coupling rest on a further run, with no atom moved. All the others leave it out. In our tests on six compounds, our DFT code and VASP differed by 0.01 eV per atom on average in the coupling's effect on the formation energy.", "The hull is built from a list of measured and predicted phases of these elements, in the same method. Most of those were relaxed by a learned potential and then loosely by DFT, which in a few left the potential's cell as it was.", "In our tests the cohesive energies of 22 transition metals missed by 0.4 eV per atom on average, and a compound carries its elements' errors in proportion.", "The states at the Fermi level are averaged over about 0.1 eV.", "The formation energy is relative to fcc Ir and hcp Zn."], "values": {"formation_energy_eV_per_atom": -0.228, "energy_above_hull_meV_per_atom": 68, "cohesive_energy_eV_per_atom": 3.58, "band_gap_eV": 0.0, "states_at_fermi_level_per_eV_per_atom": 0.23, "unenhanced_sommerfeld_coefficient_mJ_per_K2_per_mol_of_atoms": 0.54, "density_g_per_cm3": 13.15, "volume_Å3_per_atom": 13.59, "magnetic_order": "none", "formation_energy_with_spin_orbit_eV_per_atom": -0.21, "band_gap_with_spin_orbit_eV": 0.0, "states_at_fermi_level_with_spin_orbit_per_eV_per_atom": 0.25, "dimensions_of_bonding": 3, "is_polar": false, "nearest_neighbours_Å": {"Ir–Zn": 2.6}, "neighbours": {"Ir": "10 Zn (8 at 2.60 and 2 at 2.89 Å) and 4 Ir at 3.08 Å", "Zn": "5 Ir (4 at 2.60 and 1 at 2.89 Å) and 9 Zn (4 at 2.62, 1 at 2.85 and 4 at 3.08 Å)"}, "lowest_mixture_of_other_formulas": [{"formula": "Ir4Zn9", "space_group": "I4/mmm", "share_of_atoms": 0.867, "formation_energy_eV_per_atom": -0.305, "structure_is_from": "our own calculations"}, {"formula": "IrZn", "space_group": "C2/m", "share_of_atoms": 0.133, "formation_energy_eV_per_atom": -0.24, "structure_is_from": "OQMD"}], "energy_above_that_mixture_meV_per_atom": 68}, "measured": ["Measured on IrZn2 (phase not stated): band gap 0 eV (a metal, no gap)."], "structure": {"cell": {"a": 3.075, "c": 8.621}, "sites": [["Ir", "2a", 0, 0, 0], ["Zn", "4e", 0, 0, 0.3348]], "relaxed_in": "r²SCAN", "before_relaxation": {"source": "a calculated one from the Alexandria database", "space_group": "I4/mmm", "cell": {"a": 3.102, "c": 8.803}, "sites": [["Ir", "2a", 0, 0, 0], ["Zn", "4e", 0, 0, 0.3354]]}}, "notes_on_the_results": {"notes": ["Another structure of this formula, one from OQMD in space group Cmcm, lies 62 meV per atom below the crystal. That structure has a formation energy of −0.290 eV per atom and 13.6 Å³ per atom, and is listed with 6 atoms in its primitive cell. On its own mesh of k-points, that structure's gap is zero in r²SCAN.", "No lower state came from starting with parallel spins."]}, "run_times": {"relaxation_and_ground_state": ["The learned potential PET-MAD, first guess at the structure, which DFT may not use (3 atoms): 8 s on 4 vCPUs (AMD EPYC).", "Our DFT code, r²SCAN single point, 4 runs (3 atoms): from 6 s (243 k-points, spin-polarised) to 21 s (800 k-points, spin-polarised, light settings) on 4 vCPUs (Intel Xeon), summing to 54 s.", "Our DFT code, r²SCAN relaxation (3 atoms, 864 k-points, 5 steps): 9 s on 4 vCPUs (Intel Xeon).", "Our DFT code, r²SCAN relaxation (3 atoms, 5,400 k-points, 5 steps): 10 s on 16 vCPUs (Intel Xeon).", "Our DFT code, r²SCAN single point with band energies (3 atoms, 1,125 k-points, bands at 460 k-points): 26 s on 4 vCPUs (Intel Xeon).", "Our DFT code, r²SCAN single point with density of states (3 atoms, 4,000 k-points): 20 s on 4 vCPUs (Intel Xeon).", "Our DFT code, r²SCAN+SOC single point with density of states (3 atoms, 4,000 k-points): 13 s on 16 vCPUs (Intel Xeon).", "Together these used 14 vCPU-minutes."]}}